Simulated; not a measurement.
{"formula": "Zr5AgIn4", "space_group": "P4/mmm", "property": "plasma frequency and Fermi velocity", "method": {"name": "r²SCAN", "program": "The DFT code and BoltzTraP2 26.3.1", "known_error": "In our tests on 28 metals, its plasma frequencies missed the measured ones by 13% in the median and were mostly too high, most of all in the magnets Fe and FeSn, at 1.7 and 2.6 times the measured."}, "notes": ["BoltzTraP2 interpolated the bands from 264 irreducible k-points. The sums over the Fermi surface are at 300 K, without spin–orbit coupling. The plasma frequency is Drude's, unscreened. All electrons are taken to have one mean free path λ, which isn't calculated. Correlations that make electrons heavier are left out."], "values": {"plasma_frequency_eV": 3.87, "rms_fermi_velocity_1e5_m_per_s": 4.74, "resistivity_times_mean_free_path_1e-16_ohm_m2": 16.6, "lowest_plasma_frequency_eV": 2.32, "highest_plasma_frequency_eV": 4.44, "resistivity_times_mean_free_path_along_best_axis_1e-16_ohm_m2": 12.7, "resistivity_times_mean_free_path_along_worst_axis_1e-16_ohm_m2": 41.3}, "structure": {"cell": {"a": 3.14, "c": 21.774}, "sites": [["Zr", "1a", 0, 0, 0], ["Zr", "2g", 0, 0, 0.2049], ["Zr", "2g", 0, 0, 0.4068], ["Ag", "1d", 0.5, 0.5, 0.5], ["In", "2h", 0.5, 0.5, 0.1022], ["In", "2h", 0.5, 0.5, 0.3061]], "relaxed_in": "r²SCAN", "starting_structure": "a calculated one from the Alexandria database"}, "ground_state": {"method": "r²SCAN", "program": "dft", "energy_above_hull_meV_per_atom": 20, "magnetic_order": "none"}, "notes_on_the_results": {"notes": ["The plasma frequency is 4.44 eV in the ab plane and 2.32 along c, with a root mean square of 3.87. On their own k-mesh, these sums have 0.55 states per eV and atom at the Fermi level.", "The resistivity times λ is 12.7 × 10⁻¹⁶ Ω m² in the ab plane and 41.3 along c, with a harmonic mean of 16.6."]}, "run_times": {"this_property": ["r²SCAN single point with band energies (10 atoms, 200 k-points, bands at 63 k-points): 14 s on 4 vCPUs (AMD EPYC).", "r²SCAN single point with band energies, 4 runs (10 atoms, 200 k-points): from 9 s (bands at 108 k-points) to 17 s (bands at 320 k-points) on 16 vCPUs (AMD EPYC), summing to 55 s.", "BoltzTraP2, band interpolation and Boltzmann transport, 3 runs (10 atoms, 10 bands): from 6 s (63 irreducible k-points) to 6 s (264 irreducible k-points) on 4 vCPUs (AMD EPYC), summing to 18 s.", "Together these used 17 vCPU-minutes."]}}